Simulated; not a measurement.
{"formula": "UO2", "space_group": "Fm-3m", "property": "the elastic constants, and the bulk, shear and Young's moduli, in a hybrid", "method": {"name": "small strains in a hybrid, starting from the crystal as relaxed in r²SCANh", "program": "dft", "run_in": "r²SCANh", "as_run": ["The DFT code strained the relaxed crystal in r²SCANh. Its stresses aren't corrected for its coarse k-mesh, since we make no such correction for a magnetic insulator."], "in_general": "The crystal is strained slightly along each independent direction, in the hybrid that relaxed it and its own magnetic order. Each cell's atoms are relaxed on a coarse k-mesh, and r²SCAN's change of stress on a fine one corrects for that, except in a magnetic or correlated insulator, or where a strain nearly closes r²SCAN's gap. The moduli are Hill's means at 0 K. The DFT code relaxes the crystal and each strained cell's atoms, and gives the stresses. Our own scripts combine them and fit the constants."}, "notes": ["The DFT code strained the relaxed crystal in r²SCANh. Its stresses aren't corrected for its coarse k-mesh, since we make no such correction for a magnetic insulator."], "values": {"bulk_modulus_in_GPa": 210, "shear_modulus_in_GPa": 90, "Young's_modulus_in_GPa": 236}, "structure": {"cell": {"a": 5.469}, "sites": [["U", "4a", 0, 0, 0], ["O", "8c", 0.25, 0.25, 0.25]], "relaxed_in": "r²SCANh", "starting_structure": "a measured one from the Crystallography Open Database"}, "notes_on_the_results": {"notes": ["Elastic constants in GPa (atoms relaxed under strains of about 1%, averaged over magnetic domains): C₁₁ = 391, C₁₂ = 120, C₄₄ = 68.0.", "A polycrystal, by Hill's mean: bulk modulus 210 GPa, shear modulus 89.9 GPa, Young's modulus 236 GPa, Poisson's ratio 0.31."]}, "run_times": {"this_calculation": ["r²SCANh relaxation in a fixed cell for the elastic constants, 9 runs (6 atoms, 108 k-points, spin-polarised): from 2.2 min (1 step) to 7.5 min (4 steps) on 16 vCPUs, summing to 43 min."]}}